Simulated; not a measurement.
{"formula": "Ba2Sn3Ge2", "space_group": "C2/m", "property": "optical response and colour of a metal", "method": {"name": "r²SCAN", "program": "dft", "known_error": "In our tests on 21 metals, its reflectance near 633 nm missed the measured one by 4 percentage points in the median, but by 19 to 28 in copper, TiN and AuAl₂, and in an earlier test by 38 in VN."}, "notes": ["The spectrum is that of independent particles, without local fields or spin–orbit coupling. The free electrons' damping isn't calculated, but taken as 0.1 eV. The transitions between bands are smeared by 0.1 eV, and their lifetimes, which would smooth peaks and dips, are left out.", "A reflectance is a flat surface's at normal incidence, and the colour is that of its mirror reflection in daylight. They and ε are means over polarisations. The film is free-standing and has that mean ε, and the sunlight is AM1.5G. The sphere is far smaller than the wavelength, and a value for a range is a mean over photon energy.", "The lowest plasmon is taken as the first energy at which ε₁ rises through zero with an ε₂ under 2, or under 5 if that zero is sharp. The strongest peak of energy loss can lie far higher. Over 8 eV ε₁ often grazes zero, so the plasmon can be many eV wide, and another zero could have counted. Its energy hasn't been tested against measurement."], "values": {"unscreened_plasma_energy_of_free_electrons_eV": 2.98, "least_unscreened_plasma_energy_over_polarisations_eV": 1.55, "polarisation_of_plasmon_and_onset": "in the direction in which the crystal conducts best", "lowest_plasmon_eV": 11.35, "interband_onset_eV": null, "reflectance_percent": {"450 nm": 51, "550 nm": 48, "633 nm": 49, "650 nm": 48}, "permittivity_at_633_nm": {"ε1": 5.9, "ε2": 19}, "interband_ε2": {"0.5 eV": 38, "0.75 eV": 29, "1 eV": 24, "1.25 eV": 17, "1.5 eV": 15, "2 eV": 18, "3 eV": 18, "5 eV": 6.5}, "colour_CIELAB": {"L*": 75, "a*": 1, "b*": -2, "C*": 2}, "sunlight_absorbed_by_an_opaque_piece_percent": 49, "daylight_through_a_10_nm_film_percent": 25, "width_of_hyperbolic_range_eV": 0.0, "absorption_of_a_small_sphere_in_water_um2_per_um3": {"400 to 700 nm": 12, "700 to 1350 nm": 5.3}, "mean_interband_ε2_from_800_to_2500_nm": 24}, "structure": {"cell": {"a": 13.223, "b": 4.383, "c": 7.63, "beta": 90.36}, "sites": [["Ba", "4i", 0.3519, 0, 0.2769], ["Sn", "2a", 0, 0, 0], ["Sn", "4i", 0.3654, 0, 0.791], ["Ge", "4i", 0.0714, 0, 0.3965]], "relaxed_in": "r²SCAN", "starting_structure": "a calculated one from the Alexandria database"}, "ground_state": {"method": "r²SCAN", "program": "dft", "energy_above_hull_meV_per_atom": 82, "magnetic_order": "none"}, "notes_on_the_results": {"notes": ["The free electrons' plasma energy is 2.98 eV (3.7 along b, 3.2 at 13° from c and 1.6 at 13° from a). The plasmon is given for light polarised in the direction in which the crystal conducts best. That polarisation's ε₁ first rises through zero at 0.81 eV, but with an ε₂ of 33 that is too damped to count as a plasmon. The lowest zero that is sharp, or has little loss, is the plasmon at 11.35 eV.", "Up to 8 eV, the mean ε₂ of the transitions between bands has local peaks of 38 at 0.5 eV and 19 at 1.9 eV. For light polarised in the direction in which the crystal conducts best, the ε₂ of the transitions between bands is already over 1 at 0.3 eV, the lowest energy that is looked at, so no onset is given. A clear window, in which it stays under 1 just above the plasmon, is looked for only where the plasmon lies under 5 eV.", "At 633 nm, by axis, ε is 0.43 + 21i at 11° from c, 5.8 + 26i along b and 11 + 9.8i at 11° from a. Depending on the polarisation, the reflectance runs from 37 to 55%, a contrast of 17 points by the unrounded values.", "The absorption of a small sphere of it in water has no strong, clear peak between 0.5 and 5 eV, but rises to 82 μm² per μm³ by 5 eV. The sphere's plasmon needs ε₁ near −3.5 and a small ε₂.", "From 2.42 eV to 3.60 eV, ε₁ is negative for one polarisation and positive for another, and that is the widest of several such stretches. But to count as hyperbolic it has to be larger in size than ε₂ in both, and no such range is 0.05 eV wide. Within that stretch it comes nearest at 3.03 eV, where ε is −6.4 + 17i along b and 7.0 + 18i along a."]}, "run_times": {"this_property": ["r²SCAN single point with independent-particle optics (7 atoms, 288 k-points, 144-point k-mesh for the optics, 116 bands, k·p interpolation between the k-points): 1.9 min on 4 vCPUs (AMD EPYC)."]}}